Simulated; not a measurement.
{"material": "Mo₀.₅W₀.₅S₂ on WSi₂N₄", "family": "stacked monolayers of unlike semiconductors", "design": {"first": "WSi2N4", "second": "Mo0.5W0.5S2"}, "what": "The band offsets of one monolayer on another. The barrier for an electron is the second sheet's conduction edge less the first's, and for a hole the first's valence edge less the second's. Where a sheet's two faces are of different elements, the one named last faces the other sheet. A polar sheet's free structure may be given either way up. No sheet's stability was tested. Structures are Cartesian, in Å.", "method": "Each free sheet is relaxed in r²SCAN+rVV10 within its structure type, after a rough relaxation in PBEsol. Its band edges against the vacuum are HSE06's, with r²SCAN's shift by spin–orbit coupling. A slightly strained common cell, relaxed in r²SCAN+rVV10, adds the dipole that joining makes. It stands for a twisted or incommensurate stack, on which the spacing and binding depend. The sheets' mixing of states and screening of each other are left out, as are excitons, and an alloy is one ordered cell. All is in VASP, without spin polarisation.", "check_against_measurements": {"summary": "No barrier for electrons was scored against a measurement in this family. Five between dichalcogenides of Mo, W or Pt were missed by 0.07 eV on average (Baranowski 2017, Li 2021, Catanzaro 2023, Zhao 2024, Zhang 2025). The one that was found for another sheet, from MoS₂ into BN, is converted from two measurements for holes that disagree (Xing 2020, Huberich 2026), and the calculation is 1.3 eV under their mean. The barrier for holes failed its check, mostly through doubtful measurements that it missed by up to 2.8 eV, as from WSe₂ into SnS₂ (Zribi 2019). It was 0.4 to 0.5 eV too small into BN from three dichalcogenides (Ulstrup 2019, Sushko 2020, Magorrian 2022), and 0.4 too large from MoSe₂ into PbI₂ (Xiao 2020). From WS₂ into GaS it is 0.97 eV, against 0.58 for stoichiometric GaS and 0.92 for a sulphur-poor film (Lu 2021). The least change below is a guess from those misses. No binding energy was checked.", "properties": {"barrier for electrons": {"bar": "unchecked", "least_change_taken_as_resolved": "0.6 eV"}}, "failed": {"barrier for holes": "an error in a change of 1.12 eV, against a bar of 0.35 and 1.07 for predicting no change, mostly through three doubtful measurements among nine"}}, "caution": "Some of these results are doubtful; see the notes after them.", "first": {"name": "WSi2N4", "formula": "WSi2N4", "structure_type": "seven planes, like MoSi₂N₄", "edges_against_the_facing_vacuum_eV": {"r2SCAN": {"valence": -5.199, "conduction": -2.913}, "HSE06": {"valence": -5.583, "conduction": -2.824}, "HSE06_with_spin_orbit_shift": {"valence": -5.598, "conduction": -2.868}}, "edges_in_this_cell's_zone": ["Γ", "K"], "gap_eV": 2.73, "least_direct_gap_eV": 2.76, "vacuum_rise_from_far_to_facing_side_eV": 0.0, "before_relaxing": {"symbols": ["N", "Si", "N", "W", "N", "Si", "N"], "cell": [[2.9484, 0.0, 0.0], [-1.4742, 2.553389, 0.0], [0.0, 0.0, 21.318539]], "positions": [[1.4742, 0.85113, 7.0], [0.0, 1.70226, 7.643982], [0.0, 1.70226, 9.463982], [0.0, 0.0, 10.659269], [0.0, 1.70226, 11.854557], [0.0, 1.70226, 13.674557], [1.4742, 0.85113, 14.318539]]}, "relaxed": {"symbols": ["N", "Si", "N", "W", "N", "Si", "N"], "cell": [[2.895136, 0.0, 0.0], [-1.447568, 2.507261, 0.0], [0.0, 0.0, 20.969224]], "positions": [[1.447568, 0.835754, 7.0], [0.0, 1.671507, 7.492922], [0.0, 1.671507, 9.227917], [0.0, -0.0, 10.484612], [0.0, 1.671507, 11.741307], [0.0, 1.671507, 13.476302], [1.447568, 0.835754, 13.969224]]}}, "second": {"name": "Mo0.5W0.5S2", "formula": "MoWS4", "structure_type": "trigonal prisms, with the metals ordered in a 2×2 cell", "edges_against_the_facing_vacuum_eV": {"r2SCAN": {"valence": -6.015, "conduction": -4.175}, "HSE06": {"valence": -6.237, "conduction": -4.026}, "HSE06_with_spin_orbit_shift": {"valence": -6.098, "conduction": -4.047}}, "edges_in_this_cell's_zone": ["K", "K"], "gap_eV": 2.051, "least_direct_gap_eV": 2.051, "vacuum_rise_from_far_to_facing_side_eV": 0.0, "before_relaxing": {"symbols": ["S", "Mo", "S", "S", "Mo", "S", "S", "W", "S", "S", "W", "S"], "cell": [[6.3142, 0.0, 0.0], [-3.1571, 5.468258, 0.0], [0.0, 0.0, 17.153204]], "positions": [[-0.0, 1.822753, 7.0], [0.0, 0.0, 8.576602], [-0.0, 1.822753, 10.153204], [-1.57855, 4.556881, 7.0], [-1.57855, 2.734129, 8.576602], [-1.57855, 4.556881, 10.153204], [3.1571, 1.822753, 7.0], [3.1571, 0.0, 8.576602], [3.1571, 1.822753, 10.153204], [1.57855, 4.556881, 7.0], [1.57855, 2.734129, 8.576602], [1.57855, 4.556881, 10.153204]]}, "relaxed": {"symbols": ["S", "Mo", "S", "S", "Mo", "S", "S", "W", "S", "S", "W", "S"], "cell": [[6.349885, 0.000298, 0.0], [-3.174685, 5.498715, 0.0], [0.0, 0.0, 17.119215]], "positions": [[0.002468, 1.83433, 7.0], [0.004849, 0.0028, 8.559608], [0.002468, 1.83433, 10.119215], [-1.584874, 4.583688, 7.0], [-1.582493, 2.752157, 8.559608], [-1.584874, 4.583688, 10.119215], [3.172849, 1.831845, 7.001734], [-0.004997, 5.49583, 8.559608], [3.172849, 1.831845, 10.117481], [1.585507, 4.581203, 7.001734], [1.582345, 2.746472, 8.559608], [1.585507, 4.581203, 10.117481]]}}, "alignment": "type II, with electrons in Mo₀.₅W₀.₅S₂ and holes in WSi₂N₄, 1.68 eV apart", "barriers_from_first_into_second_eV": {"electron": -1.051, "hole": 0.372}, "stack": {"principal_strains": [[0.0272, 0.0271], [-0.0251, -0.0251]], "spacing_A": 3.324, "rigid_binding_meV_per_A2": 20.44, "rise_of_second_sheet_by_the_dipole_eV": 0.128, "before_relaxing": {"symbols": ["N", "Si", "N", "W", "N", "Si", "N", "N", "Si", "N", "W", "N", "Si", "N", "N", "Si", "N", "W", "N", "Si", "N", "N", "Si", "N", "W", "N", "Si", "N", "N", "Si", "N", "W", "N", "Si", "N", "N", "Si", "N", "W", "N", "Si", "N", "N", "Si", "N", "W", "N", "Si", "N", "N", "Si", "N", "W", "N", "Si", "N", "N", "Si", "N", "W", "N", "Si", "N", "N", "Si", "N", "W", "N", "Si", "N", "N", "Si", "N", "W", "N", "Si", "N", "N", "Si", "N", "W", "N", "Si", "N", "N", "Si", "N", "W", "N", "Si", "N", "S", "Mo", "S", "S", "Mo", "S", "S", "W", "S", "S", "W", "S", "S", "Mo", "S", "S", "Mo", "S", "S", "W", "S", "S", "W", "S", "S", "Mo", "S", "S", "Mo", "S", "S", "W", "S", "S", "W", "S"], "cell": [[10.72179, 0.0, 0.0], [-5.360436, 9.285607, 0.0], [0.0, 0.0, 27.283439]], "positions": [[-2.886295, 6.904682, 7.0], [-1.236765, 7.380867, 7.492922], [-1.236765, 7.380867, 9.227917], [-2.473836, 8.57133, 10.484612], [-1.236765, 7.380867, 11.741307], [-1.236765, 7.380867, 13.476302], [-2.886295, 6.904682, 13.969224], [0.000306, 6.190405, 7.0], [1.649835, 6.66659, 7.492922], [1.649835, 6.66659, 9.227917], [0.412765, 7.857052, 10.484612], [1.649835, 6.66659, 11.741307], [1.649835, 6.66659, 13.476302], [0.000306, 6.190405, 13.969224], [2.886907, 5.476127, 7.0], [4.536436, 5.952312, 7.492922], [4.536436, 5.952312, 9.227917], [3.299365, 7.142775, 10.484612], [4.536436, 5.952312, 11.741307], [4.536436, 5.952312, 13.476302], [2.886907, 5.476127, 13.969224], [5.773507, 4.76185, 7.0], [7.423036, 5.238035, 7.492922], [7.423036, 5.238035, 9.227917], [6.185966, 6.428497, 10.484612], [7.423036, 5.238035, 11.741307], [7.423036, 5.238035, 13.476302], [5.773507, 4.76185, 13.969224], [-2.061683, 4.047572, 7.0], [-0.412153, 4.523758, 7.492922], [-0.412153, 4.523758, 9.227917], [-1.649224, 5.71422, 10.484612], [-0.412153, 4.523758, 11.741307], [-0.412153, 4.523758, 13.476302], [-2.061683, 4.047572, 13.969224], [0.824918, 3.333295, 7.0], [2.474447, 3.80948, 7.492922], [2.474447, 3.80948, 9.227917], [1.237377, 4.999942, 10.484612], [2.474447, 3.80948, 11.741307], [2.474447, 3.80948, 13.476302], [0.824918, 3.333295, 13.969224], [3.711519, 2.619017, 7.0], [5.361048, 3.095203, 7.492922], [5.361048, 3.095203, 9.227917], [4.123977, 4.285665, 10.484612], [5.361048, 3.095203, 11.741307], [5.361048, 3.095203, 13.476302], [3.711519, 2.619017, 13.969224], [6.598119, 1.90474, 7.0], [8.247648, 2.380925, 7.492922], [8.247648, 2.380925, 9.227917], [7.010578, 3.571387, 10.484612], [8.247648, 2.380925, 11.741307], [8.247648, 2.380925, 13.476302], [6.598119, 1.90474, 13.969224], [9.48472, 1.190462, 7.0], [0.412459, 1.666648, 7.492922], [0.412459, 1.666648, 9.227917], [-0.824612, 2.85711, 10.484612], [0.412459, 1.666648, 11.741307], [0.412459, 1.666648, 13.476302], [9.48472, 1.190462, 13.969224], [1.64953, 0.476185, 7.0], [3.299059, 0.95237, 7.492922], [3.299059, 0.95237, 9.227917], [2.061989, 2.142832, 10.484612], [3.299059, 0.95237, 11.741307], [3.299059, 0.95237, 13.476302], [1.64953, 0.476185, 13.969224], [-0.824306, 9.047514, 7.0], [6.18566, 0.238093, 7.492922], [6.18566, 0.238093, 9.227917], [4.948589, 1.428555, 10.484612], [6.18566, 0.238093, 11.741307], [6.18566, 0.238093, 13.476302], [-0.824306, 9.047514, 13.969224], [2.062295, 8.333237, 7.0], [3.711824, 8.809422, 7.492922], [3.711824, 8.809422, 9.227917], [7.83519, 0.714277, 10.484612], [3.711824, 8.809422, 11.741307], [3.711824, 8.809422, 13.476302], [2.062295, 8.333237, 13.969224], [4.948895, 7.618959, 7.0], [-4.123366, 8.095145, 7.492922], [-4.123366, 8.095145, 9.227917], [0.0, 0.0, 10.484612], [-4.123366, 8.095145, 11.741307], [-4.123366, 8.095145, 13.476302], [4.948895, 7.618959, 13.969224], [1.202371, 4.810481, 20.283439], [0.307577, 6.355677, 18.723831], [1.202371, 4.810481, 17.164224], [3.882742, 3.262879, 20.283439], [2.987947, 4.808076, 18.723831], [3.882742, 3.262879, 17.164224], [-1.475586, 3.267327, 20.281705], [2.993481, 1.722724, 18.723831], [-1.475586, 3.267327, 17.165958], [1.204785, 1.719725, 20.281705], [0.31311, 3.270326, 18.723831], [1.204785, 1.719725, 17.165958], [6.563113, 1.715279, 20.283439], [5.668319, 3.260475, 18.723831], [6.563113, 1.715279, 17.164224], [3.883048, 9.453284, 20.283439], [8.348689, 1.712874, 18.723831], [3.883048, 9.453284, 17.164224], [3.885157, 0.172125, 20.281705], [2.993787, 7.913129, 18.723831], [3.885157, 0.172125, 17.165958], [1.205091, 7.91013, 20.281705], [5.673853, 0.175123, 18.723831], [1.205091, 7.91013, 17.165958], [6.563419, 7.905684, 20.283439], [5.668625, 9.45088, 18.723831], [6.563419, 7.905684, 17.164224], [-1.478, 6.358082, 20.283439], [-2.372795, 7.903279, 18.723831], [-1.478, 6.358082, 17.164224], [3.885462, 6.36253, 20.281705], [-2.367261, 4.817926, 18.723831], [3.885462, 6.36253, 17.165958], [6.565833, 4.814928, 20.281705], [5.674158, 6.365528, 18.723831], [6.565833, 4.814928, 17.165958]]}, "relaxed": {"symbols": ["N", "Si", "N", "W", "N", "Si", "N", "N", "Si", "N", "W", "N", "Si", "N", "N", "Si", "N", "W", "N", "Si", "N", "N", "Si", "N", "W", "N", "Si", "N", "N", "Si", "N", "W", "N", "Si", "N", "N", "Si", "N", "W", "N", "Si", "N", "N", "Si", "N", "W", "N", "Si", "N", "N", "Si", "N", "W", "N", "Si", "N", "N", "Si", "N", "W", "N", "Si", "N", "N", "Si", "N", "W", "N", "Si", "N", "N", "Si", "N", "W", "N", "Si", "N", "N", "Si", "N", "W", "N", "Si", "N", "N", "Si", "N", "W", "N", "Si", "N", "S", "Mo", "S", "S", "Mo", "S", "S", "W", "S", "S", "W", "S", "S", "Mo", "S", "S", "Mo", "S", "S", "W", "S", "S", "W", "S", "S", "Mo", "S", "S", "Mo", "S", "S", "W", "S", "S", "W", "S"], "cell": [[10.72179, 0.0, 0.0], [-5.360436, 9.285607, 0.0], [0.0, 0.0, 27.378516]], "positions": [[-2.886452, 6.904829, 7.000417], [-1.236255, 7.381055, 7.464694], [-1.236663, 7.379412, 9.205654], [-2.473491, 8.569416, 10.440691], [-1.236733, 7.378771, 11.676743], [-1.235154, 7.379304, 13.418165], [-2.886658, 6.904016, 13.881842], [0.000825, 6.19031, 7.0], [1.650576, 6.666158, 7.46483], [1.649615, 6.667136, 9.205764], [0.412755, 7.856773, 10.440799], [1.649644, 6.66757, 11.677109], [1.650725, 6.666563, 13.418747], [0.00216, 6.190486, 13.884114], [2.886974, 5.475437, 7.000285], [4.536161, 5.95219, 7.464883], [4.535307, 5.952207, 9.206276], [3.298898, 7.143884, 10.44101], [4.534399, 5.952614, 11.676016], [4.534261, 5.952375, 13.417403], [2.885567, 5.473961, 13.881587], [5.773339, 4.761882, 7.000531], [7.422757, 5.238406, 7.464993], [7.422618, 5.238003, 9.205664], [6.184994, 6.427864, 10.440959], [7.421729, 5.238055, 11.675965], [7.420796, 5.239062, 13.416679], [5.769108, 4.760942, 13.876298], [-2.061581, 4.048193, 7.000177], [-0.412076, 4.523723, 7.464787], [-0.410628, 4.52418, 9.205758], [-1.648919, 5.713629, 10.441315], [-0.410542, 4.524187, 11.67741], [-0.411865, 4.52483, 13.419099], [-2.063764, 4.050695, 13.878402], [0.825426, 3.332638, 7.000425], [2.475011, 3.808712, 7.465091], [2.475215, 3.809218, 9.205708], [1.238066, 5.000269, 10.441631], [2.475159, 3.808901, 11.676513], [2.473863, 3.807915, 13.417434], [0.824871, 3.332619, 13.882638], [3.712025, 2.618391, 7.000491], [5.361383, 3.095188, 7.464763], [5.361111, 3.095408, 9.204954], [4.123488, 4.285557, 10.440142], [5.360618, 3.095343, 11.673425], [5.359827, 3.094799, 13.412129], [3.711554, 2.614598, 13.875097], [6.598833, 1.905099, 7.000392], [8.248283, 2.381509, 7.46455], [8.248821, 2.382695, 9.205548], [7.010533, 3.572106, 10.439571], [8.249061, 2.383377, 11.673919], [8.248237, 2.383964, 13.413237], [6.599063, 1.906644, 13.869956], [9.485691, 1.191024, 7.000646], [0.413949, 1.665983, 7.465093], [0.414111, 1.666741, 9.206202], [-0.822817, 2.858207, 10.440659], [0.414718, 1.666692, 11.676379], [0.414695, 1.667175, 13.417184], [9.485814, 1.194791, 13.877239], [1.650218, 0.475331, 7.000711], [3.299737, 0.951751, 7.464684], [3.30028, 0.950847, 9.205752], [2.063798, 2.142142, 10.440546], [3.300694, 0.950013, 11.674576], [3.300739, 0.949502, 13.414694], [1.651601, 0.474361, 13.879514], [-0.823266, 9.047338, 7.000104], [6.18676, 0.238314, 7.464678], [6.186266, 0.238496, 9.205041], [4.949407, 1.428326, 10.439319], [6.186818, 0.238638, 11.673677], [6.188356, 0.238142, 13.412593], [-0.819649, 9.045567, 13.875713], [2.063275, 8.333431, 7.000344], [3.712204, 8.81058, 7.464972], [3.712186, 8.810293, 9.206016], [7.83603, 0.715789, 10.439772], [3.712971, 8.811195, 11.675849], [3.713633, 8.812127, 13.416763], [2.066004, 8.335689, 13.877932], [4.948477, 7.619013, 7.000689], [-4.124036, 8.094385, 7.465088], [-4.123435, 8.094161, 9.206202], [-5.359589, 9.285657, 10.440561], [-4.123434, 8.094046, 11.677064], [-4.123473, 8.093994, 13.418779], [4.948068, 7.619348, 13.880708], [1.202073, 4.812915, 20.377312], [0.306263, 6.356148, 18.790636], [1.201897, 4.813623, 17.200538], [3.88262, 3.266975, 20.378229], [2.987453, 4.811287, 18.790688], [3.884304, 3.27114, 17.205551], [-1.477143, 3.264515, 20.376372], [2.991417, 1.724456, 18.790284], [-1.475057, 3.262805, 17.204149], [1.202771, 1.716585, 20.375485], [0.312509, 3.269379, 18.790499], [1.202178, 1.720782, 17.201788], [6.563775, 1.715733, 20.378516], [5.669021, 3.262117, 18.792529], [6.56274, 1.714912, 17.209031], [9.243851, 0.167542, 20.37612], [8.349395, 1.711579, 18.79115], [9.241062, 0.165554, 17.200676], [3.880125, 0.170473, 20.376012], [2.991211, 7.910643, 18.788994], [3.878846, 0.17354, 17.205046], [1.202056, 7.908221, 20.376373], [5.669522, 0.173186, 18.791684], [1.198588, 7.906605, 17.203987], [-4.158725, 7.908875, 20.375051], [0.306618, 0.166076, 18.787117], [-4.157849, 7.908922, 17.198323], [-1.478132, 6.359745, 20.377047], [-2.374199, 7.903963, 18.788424], [-1.476278, 6.358673, 17.200173], [3.885106, 6.3609, 20.375344], [-2.367054, 4.816156, 18.790525], [3.884356, 6.359615, 17.201028], [6.564136, 4.814109, 20.375908], [5.673757, 6.365387, 18.787786], [6.568631, 4.811533, 17.205401]]}}, "notes_on_the_results": {"warnings": ["One barrier is too near zero for this method to settle the type of alignment."]}, "run_times": ["r²SCAN+rVV10 relaxation of a free sheet in VASP, on 11×11 k-points (7 atoms): 219 s on 16 vCPUs (AMD EPYC).", "r²SCAN and HSE06 bands of a free sheet in VASP, on 18×18 k-points (7 atoms): 476 s on 16 vCPUs (Intel Xeon).", "r²SCAN bands of a free sheet with spin–orbit coupling in VASP, on 36×36 k-points (7 atoms): 925 s on 16 vCPUs (AMD EPYC).", "r²SCAN+rVV10 relaxation of a free sheet in VASP, on 5×5 k-points (12 atoms): 887 s on 16 vCPUs (AMD EPYC).", "r²SCAN and HSE06 bands of a free sheet in VASP, on 6×6 k-points (12 atoms): 373 s on 60 vCPUs (Intel Xeon).", "r²SCAN bands of a free sheet with spin–orbit coupling in VASP, on 6×6 k-points (12 atoms): 262 s on 60 vCPUs (Intel Xeon).", "r²SCAN+rVV10 search for the stack's spacing in VASP, on 2×2 k-points (127 atoms): 3,026 s on 60 vCPUs (AMD EPYC).", "r²SCAN+rVV10 relaxation of the stack in VASP, on 2×2 k-points, 2 runs (127 atoms): 1,325 to 2,064 s each on 60 vCPUs (AMD EPYC).", "r²SCAN+rVV10 energy and dipole of the stack in VASP, on 2×2 k-points (127 atoms): 960 s on 60 vCPUs (AMD EPYC).", "r²SCAN+rVV10 energy and dipole of the stack's lower sheet in VASP, on 2×2 k-points (91 atoms): 738 s on 60 vCPUs (AMD EPYC).", "r²SCAN+rVV10 energy and dipole of the stack's upper sheet in VASP, on 2×2 k-points (36 atoms): 343 s on 60 vCPUs (Intel Xeon)."]}